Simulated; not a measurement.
{"formula": "Hg2ZnSe3", "space_group": "Cc", "property": "Seebeck coefficient against doping and temperature", "of": {"carriers": "holes"}, "method": {"name": "Boltzmann equation at a constant relaxation time, on HSE06's bands with spin–orbit coupling, as our own script fitted them to its levels and r²SCAN's", "program": "The DFT code and BoltzTraP2 26.3.1", "known_error": "In our tests on five undoped semimetals at 300 K, it had the wrong sign in two, and missed the measured coefficients by 8 to 79 μV/K, while it gave another, Fe₂VAl, a false gap of about 1 eV. In later tests with the DFT code on ScAs and WSi₂, whose bands overlap by over 1 eV, it had the right signs, and missed their small coefficients by up to 7 μV/K. In our tests on 16 doped crystals with gaps under 1 eV in r²SCAN, it missed 66 measured coefficients by 20 μV/K in the median, and nine in ten by under 70."}, "notes": ["BoltzTraP2 interpolated the bands from 297 k-points that symmetry leaves distinct, and misses further points near the edges by about 2 meV.", "The undoped values hang on the gap, and the coefficient above all on the assumption that electrons and holes have the same relaxation time. At 300 and 600 K they hold only for a perfect crystal, since a real one's defects can outnumber so few carriers. At 300 K the coefficient can be tens of μV/K off, since the sums count no state over 18 kT from the Fermi level.", "Each mass is that of one parabolic band with as many holes and the same conductivity or Seebeck coefficient. Those are of the holes alone, and count the undoped crystal's own among them.", "The values without an axis are for grains of all orientations side by side. In so low a symmetry the axes are the conductivity's principal ones, which are found anew at each doping and temperature.", "While one sign of carrier conducts, the coefficient depends on how the relaxation time changes with energy, and not on its length. The second set of values has scattering in proportion to the density of states, which in doped crystals missed measurements by more, nearly always falling short, and sometimes had the wrong sign.", "Doping only moves the Fermi level in the static crystal's bands, which is crude at 10²¹ per cm³. Phonon drag and polarons are left out, and whether the crystal can be so doped or so heated isn't calculated."], "caution": "Some of these results are doubtful; see the notes after them.", "structure": {"cell": {"a": 7.29, "b": 12.711, "c": 7.276, "beta": 109.05}, "sites": [["Hg", "4a", 0, 0.0847, 0], ["Hg", "4a", 0.0058, 0.2569, 0.5009], ["Zn", "4a", 0.0007, 0.4203, -0.0008], ["Se", "4a", 0.1147, 0.4287, 0.3566], ["Se", "4a", 0.1213, 0.2623, 0.8863], ["Se", "4a", 0.1468, 0.0852, 0.3861]], "relaxed_in": "r²SCAN+rVV10", "starting_structure": "a calculated one from the Alexandria database"}, "values": {"net_doping_per_cm3": [1e+18, 1e+19, 1e+20, 1e+21], "seebeck_coefficient_microvolt_per_K": {"300 K": [473, 282, 119, 43], "600 K": [516, 385, 203, 81], "900 K": [-83, 406, 262, 112]}, "seebeck_coefficient_with_scattering_by_density_of_states_microvolt_per_K": {"300 K": [382, 202, 73, 14], "600 K": [-354, 268, 135, 30], "900 K": [-278, -265, 155, 49]}, "seebeck_coefficient_by_axis_microvolt_per_K": {"best conducting": {"300 K": [461, 273, 117, 43], "600 K": [514, 382, 201, 82], "900 K": [-78, 406, 262, 114]}, "second": {"300 K": [481, 287, 118, 43], "600 K": [521, 390, 207, 82], "900 K": [-95, 412, 266, 113]}, "third": {"300 K": [479, 287, 121, 43], "600 K": [513, 385, 201, 79], "900 K": [-77, 401, 259, 109]}}, "conductivity_over_relaxation_time_1e18_per_ohm_m_s": {"300 K": [0.045, 0.44, 4.1, 35], "600 K": [0.043, 0.4, 3.9, 34], "900 K": [0.18, 0.4, 3.7, 33]}, "conductivity_over_relaxation_time_by_axis_1e18_per_ohm_m_s": {"best conducting": {"300 K": [0.051, 0.49, 4.3, 36], "600 K": [0.046, 0.43, 4.1, 35], "900 K": [0.19, 0.42, 3.9, 34]}, "second": {"300 K": [0.042, 0.42, 4.0, 36], "600 K": [0.042, 0.39, 3.9, 35], "900 K": [0.18, 0.4, 3.7, 34]}, "third": {"300 K": [0.042, 0.42, 4.0, 33], "600 K": [0.042, 0.39, 3.8, 32], "900 K": [0.18, 0.38, 3.5, 30]}}, "undoped_seebeck_coefficient_microvolt_per_K": {"300 K": -662, "600 K": -323, "900 K": -213}, "undoped_seebeck_coefficient_with_scattering_by_density_of_states_microvolt_per_K": {"300 K": -764, "600 K": -362, "900 K": -231}, "undoped_seebeck_coefficient_by_axis_microvolt_per_K": {"best conducting": {"300 K": -648, "600 K": -319, "900 K": -210}, "second": {"300 K": -672, "600 K": -328, "900 K": -218}, "third": {"300 K": -668, "600 K": -322, "900 K": -210}}, "undoped_conductivity_over_relaxation_time_1e18_per_ohm_m_s": {"300 K": 0.00012, "600 K": 0.034, "900 K": 0.27}, "undoped_conductivity_over_relaxation_time_by_axis_1e18_per_ohm_m_s": {"best conducting": {"300 K": 0.00012, "600 K": 0.035, "900 K": 0.28}, "second": {"300 K": 0.00012, "600 K": 0.033, "900 K": 0.27}, "third": {"300 K": 0.00011, "600 K": 0.033, "900 K": 0.26}}, "undoped_carriers_of_each_sign_per_cm3": {"300 K": 210000000000000.0, "600 K": 7.3e+16, "900 K": 7.1e+17}, "fermi_level_below_the_valence_band_top_eV": {"300 K": [-0.07, -0.01, 0.09, 0.32], "600 K": [-0.21, -0.09, 0.05, 0.31], "900 K": [-0.35, -0.19, 0.0, 0.28]}, "conductivity_mass_in_electron_masses": {"300 K": [0.63, 0.64, 0.68, 0.81], "600 K": [0.69, 0.7, 0.72, 0.83], "900 K": [0.75, 0.75, 0.76, 0.87]}, "seebeck_mass_in_electron_masses": {"300 K": [0.85, 0.88, 0.96, 1.4], "600 K": [1.0, 1.0, 1.1, 1.4], "900 K": [1.1, 1.1, 1.2, 1.4]}, "highest_power_factor_over_relaxation_time_1e10_W_per_m_K2_s": {"300 K": 6.4, "600 K": 22, "900 K": 41}, "doping_at_that_power_factor_per_cm3": {"300 K": 1e+21, "600 K": 9e+20, "900 K": 9e+20}, "seebeck_coefficient_at_that_power_factor_microvolt_per_K": {"300 K": 43, "600 K": 85, "900 K": 120}, "with_a_coefficient_of_at_least_100_microvolt_per_K": {"highest_power_factor_over_relaxation_time_1e10_W_per_m_K2_s": {"300 K": 5.8, "600 K": 22}, "doping_at_that_power_factor_per_cm3": {"300 K": 9e+19, "600 K": 6e+20}, "seebeck_coefficient_at_that_power_factor_microvolt_per_K": {"300 K": 128, "600 K": 101}}, "gap_of_these_bands_eV": 0.47}, "ground_state": {"method": "r²SCAN+rVV10", "program": "dft", "energy_above_hull_meV_per_atom": 23, "magnetic_order": "none"}, "notes_on_the_results": {"notes": ["The bands are r²SCAN's, corrected by a fit to HSE06's own levels at 62 k-points. Near the edges the fit misses a point that is left out of it by about 20 meV, on average.", "The bands have a gap of 0.47 eV, against next to no gap or overlap in r²SCAN with spin–orbit coupling. HSE06 was made self-consistent on a thin k-mesh, which can widen a narrow gap by about 0.05 eV.", "Within 0.3 eV of their top, the valence bands have maxima at Γ (one valley) and at Γ (one valley, 0.03 eV lower).", "If the real crystal has a gap, even HSE06 may leave it too narrow or closed, since the structure was relaxed without one, which can move the bonds that set it.", "The undoped crystal's own electrons and holes change the coefficient by 10 μV/K or more up to 10¹⁸ per cm³ at 600 K and up to 10¹⁹ at 900 K, and the second set's often at heavier doping and lower temperature too. Those values, of which some even have their sign reversed, hang on the gap, and on giving electrons and holes the same relaxation time.", "The highest power factor is sought among the dopings of 10¹⁷ to 10²¹ per cm³ that give the coefficient the carriers' own sign, and leave the Fermi level within 0.5 eV of the gap. At 300 K it is still rising at one of those limits. At 300 and 600 K its coefficient is under 100 μV/K in size, so the carriers' own conduction of heat would leave a poor thermoelectric.", "The remaining notes are on the crystal's structure and ground state.", "The ground state's bands, in r²SCAN+rVV10, touch or overlap only slightly, and that functional can close a real gap."]}, "run_times": {"this_property": ["r²SCAN single point (12 atoms, 36 k-points): 20 s on 4 vCPUs (AMD EPYC).", "r²SCAN single point (12 atoms, 288 k-points): 24 s on 16 vCPUs (AMD EPYC).", "r²SCAN single point with band energies, 2 runs (12 atoms, 160 k-points): 17 s (bands at 5 k-points) and 43 s (bands at 241 k-points) on 16 vCPUs (AMD EPYC).", "r²SCAN+SOC single point with band energies, 10 runs (12 atoms, 192 k-points): from 55 s (bands at 5 k-points) to 3.0 min (bands at 64 k-points) on 16 vCPUs (AMD EPYC), summing to 16 min.", "Gaussian-process model of a hybrid's correction to the bands, 5 runs: 2 s each on 4 vCPUs (AMD EPYC), summing to 10 s.", "HSE06+SOC single point with band energies, 9 runs (12 atoms, 18 k-points, bands at 6 k-points, light settings): 1.7 to 2.4 min each on 32 vCPUs (AMD EPYC), summing to 18 min.", "BoltzTraP2, band interpolation and Boltzmann transport (12 atoms, 12 bands, 297 irreducible k-points): 15 s on 4 vCPUs (AMD EPYC).", "BoltzTraP2, band interpolation and search for valleys (12 atoms, 12 bands, 297 irreducible k-points): 12 s on 4 vCPUs (AMD EPYC).", "Together these used 14 vCPU-hours."]}}